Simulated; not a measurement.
{"subject": "A step of wet etching: the Si–Si bond of Si(SiH₃)(OH)₂–SiH₃, attacked in water by HO₂⁻, as an oxidant, with 1 further water molecule", "context": "The cluster is a free molecule that stands for one site of silicon, with no lattice to hold it. The etchant is met in the SC-1 clean. Clusters and etchants are crossed systematically, so this needn't be a workable etch, and one step's rate isn't a film's etch rate.", "cluster_smiles": "O[Si:1](O)([SiH3])[SiH3:2]", "etchant_smiles": "[O-:3][OH:4]", "numbered_atoms": "1 is the centre, 2 leaves it, and 3 or an atom like it attacks, and parts from 4. Protons on N, O, S and halogens are free to move, so the names are of the starting forms.", "total_charge": -1, "method": {"search": "A learned potential (OrbMol-v2), with a correction for the solvent that we fitted to DFT, searched at random for the complexes, intermediates and saddles, with protons passing directly or by way of the other molecules. It kept only paths on which the named etchant breaks the named bond, though a water may bind the centre too, and which leave the cluster's other bonds whole. So an attack by another of the molecules, on another bond or on a capping group may be faster. Most of that search ran on a quicker network that we taught to copy the potential, which then refined the lowest. All structures are closed shells, so no path by way of radicals, or of the solid's own electrons and holes, was searched.", "structures_and_vibrations": "B3LYP-D4 in PySCF, in a C-PCM continuum of water with SMD's radii (but at least 2 Å for metals), then converged the lowest candidates, followed each saddle downhill to both its ends by relaxations in short steps, and gave the vibrations, by differences of its forces. Its basis is def2-SVP on H to F, and def2-TZVP on heavier atoms without the main groups' f functions, with diffuse functions on N, chalcogens and halogens. Every structure, vibration and energy here is from DFT or beyond. ", "energies": "Final energies are single points by PySCF, in the def2-TZVPD basis with density fitting, in SMD's continuum of water at 25 °C, with SMD18's radii for Br and I and at least 2 Å for each metal. Elements past Kr have def2's scalar-relativistic core potentials, and there is no other relativity, no spin–orbit coupling and no counterpoise correction. The second continuum is C-PCM, with 1.2 times the van der Waals radii (1.32 Å for H, and at least 2.4 Å for metals) and no surface tensions. The values in a vacuum are on the same structures. There most ions with two or more negative charges don't bind their last electrons, which only the basis holds in. CCSD(T) is a composite estimate of its basis limit in a vacuum, with ωB97M-V's solvation energy added: Hartree–Fock in quadruple zeta, MP2's correlation extrapolated from triple and quadruple zeta (both by PySCF), and Psi4's DLPNO-CCSD(T) less its local MP2 in triple zeta, with its normal cut-offs, but for a tight one on pairs and looser ones on triples. The bases are jun-cc-pV(n+d)Z for H, B to F and Al to Cl, cc-pwCVnZ for the d block, and aug-cc-pwCVnZ less its highest diffuse shell for the heavier p block, with core potentials from Cu on. The d block's outer cores and the heavier p block's d shells are correlated, and other cores are frozen. On 14 small reactions of ours, the local approximation was 0.014 eV (0.6% of their mean size) from canonical CCSD(T) on average, and at most 0.04 eV (3%), and bound every complex a little too weakly.", "charges_and_bond_orders": "Charges, Wiberg's bond orders (both in intrinsic atomic orbitals) and frontier levels are ωB97M-V's in SMD. Atoms are numbered by their lines in that point's own structure, and angles are in degrees.", "free_energies": "A free energy adds to each method's energy the zero-point and thermal terms of a rigid rotor and harmonic oscillator, with Grimme's free-rotor entropy for soft modes, at 1 mol/L. Each state is the lowest arrangement that was found for it, with no symmetry number or entropy of conformers, so values are for one bond. Changes of conformer and of hydrogen bonds, the moves of protons away from an intermediate's centre or within the reactants' and products' complexes, and a metal's uptake of water are all taken to be fast.", "barriers_and_rates": "The barrier is the largest rise in free energy along the path, from the separate reactants, their complex, or any intermediate that is reached before that rise's top. B3LYP-D4, with estimated thermal terms, judges which minima off the path are so reached. But where such a minimum seemed deep enough to raise the barrier, and its way in lay within about 30 kJ/mol of that top, ωB97M-V at 25 °C settles it for all methods. Every method's barrier is along the path that is lowest by ωB97M-V, which needn't be its own lowest. Rates are Eyring's, with no tunnelling or recrossing. The continuum is that of pure water at 25 °C at every temperature, which is a rough stand-in for a hot or concentrated bath, and its own entropy is counted in the energy. Bringing molecules together costs a gas's entropy here, so a barrier from the separate reactants probably grows too fast with temperature, by roughly 15 kJ/mol in 100 K, and these rates give no reliable activation energy."}, "known_errors": "These calculations missed their check against measurements, in every method. On 31 measured rates of molecules in water, ωB97M-V's barriers are 13 kJ/mol (17%) off on average, which is over a hundredfold in rate. It orders 49 of 53 clearly different pairs of molecules' rates rightly, but its differences are about as far off as the measured ones are large. Against 19 etch rates of Si, Ge and their compounds, each taken as one site's barrier, it's 27 kJ/mol (30%) off, and orders only 16 of 21 clear pairs rightly, so it doesn't predict selectivities. Its 22 activation energies are 30 kJ/mol (51%) too low on average. No molecule tested an oxidation, fluoride's attack on Si, or any bond of Si or Ge but Si–O, and nothing tested HfO₂, ZrO₂, a low-k film or any III–V compound but AlN. For Si–Si and Si–H bonds, ωB97M-V's barriers are 4 kJ/mol (5%) off on average against five etch rates of silicon, in baths with no oxidant. The continuum alone hydrates a small ion too weakly, so with few waters the separate reactants lie too high, by tens of kJ/mol where there are none, and the levels above them are too low. The barrier can still be much higher, with so little water to carry a proton or hydrate the group that leaves. In our oxidations by peroxides, ωB97M-V is on average 14 kJ/mol (about 12% of the barrier) above CCSD(T) at 100 highest saddles whose O–O is over 1.7 Å, by up to 49, but on average level with it at 292 shorter ones. So a barrier with a long O–O is probably too high, and its choice between two mechanisms with unlike O–O lengths is unreliable. The products' complex is the lowest oxidised form that was found, which may lie further steps beyond the last saddle. In our own tests, three new searches in place of the one, with an earlier and less thorough way of following them up, moved 102 barriers by 4 kJ/mol (6%) on average, 13 of them by over 10, and by at most 26. Converging and vibrating the structures again in a triple-zeta basis on every atom moved 21 smaller cases' barriers by 1.2 kJ/mol (1.4%) on average, and by at most 4. The forces leave out the grid's response. Adding it, on a finer grid, moved 34 structures' free energies by 0.3 kJ/mol on average (0.4% of a typical barrier), and by at most 3.", "separate_reactants": {"about": "The zero of every level is the cluster alone at 1 mol/L, and the etchant together with its waters at 1 mol/L, each in the continuum.", "cluster": {"centre": "Si2", "centre's_charge": 1.08, "centre's_neighbours": [{"atoms": "Si2–Si5", "group": "SiH₃, which leaves", "length_ang": 2.353, "bond_order": 0.93, "charge": 0.33}, {"atoms": "Si2–O1", "group": "OH", "length_ang": 1.664, "bond_order": 0.75, "charge": -0.91, "hydrogen_bonds_accepted": 0, "angle_from_the_leaving_atom": 111}, {"atoms": "Si2–O3", "group": "OH", "length_ang": 1.664, "bond_order": 0.75, "charge": -0.91, "hydrogen_bonds_accepted": 0, "angle_from_the_leaving_atom": 104}, {"atoms": "Si2–Si4", "group": "SiH₃", "length_ang": 2.353, "bond_order": 0.93, "charge": 0.33, "angle_from_the_leaving_atom": 115}], "highest_filled_eV": -9.265, "lowest_empty_eV": 0.773}, "etchant_with_its_waters": {"molecules": "HO₂⁻ + H₂O", "highest_filled_eV": -8.452}}, "mechanism": "oxidation in several steps", "lowest_path_found": [{"point": "the reactants' complex", "molecules": "Si₃H₇O₂⁻ + H₂O₂ + H₂O", "free_energy_at_25_C_kJ_per_mol": {"ωB97M-V": -10.5, "PBE0-D3(BJ)": -15.1, "r²SCAN-D4": -19.3, "LC-ωPBE-D3(BJ)": -6.7, "CCSD(T)": -13.5, "ωB97M-V in C-PCM": -21.6}, "energy_without_thermal_terms_by_ωB97M-V_kJ_per_mol": -67.7, "centre": "Si2", "centre's_charge": 1.09, "centre's_neighbours": [{"atoms": "Si2–Si5", "group": "SiH₃, which leaves", "length_ang": 2.368, "bond_order": 0.89, "charge": 0.28}, {"atoms": "Si2–O1", "group": "O", "length_ang": 1.594, "bond_order": 1.0, "charge": -1.11, "hydrogen_bonds_accepted": 1, "angle_from_the_leaving_atom": 111}, {"atoms": "Si2–O3", "group": "OH", "length_ang": 1.702, "bond_order": 0.66, "charge": -0.89, "hydrogen_bonds_accepted": 1, "angle_from_the_leaving_atom": 106}, {"atoms": "Si2–Si4", "group": "SiH₃", "length_ang": 2.367, "bond_order": 0.89, "charge": 0.27, "angle_from_the_leaving_atom": 110}]}, {"point": "held point 1", "what": "No lower saddle was found for this part, in which Si2–O6 forms. In its place this is the structure relaxed with Si5–O6 held apart, from which DFT falls to this part's other end when it's let go. But that descent doesn't close the held bond, and stops with those atoms still 2.81 Å apart.", "force_left_on_that_bond_eV_per_ang": 0.13, "free_energy_at_25_C_kJ_per_mol": {"ωB97M-V": 12.1, "PBE0-D3(BJ)": 15.4, "r²SCAN-D4": 8.0, "LC-ωPBE-D3(BJ)": 19.2, "CCSD(T)": 15.8, "ωB97M-V in C-PCM": -1.6}, "energy_without_thermal_terms_by_ωB97M-V_kJ_per_mol": -47.2, "centre": "Si2", "centre's_charge": 1.09, "centre's_neighbours": [{"atoms": "Si2–Si5", "group": "SiH₃, which leaves", "length_ang": 2.359, "bond_order": 0.92, "charge": 0.32}, {"atoms": "Si2–O1", "group": "OH", "length_ang": 1.686, "bond_order": 0.71, "charge": -0.92, "hydrogen_bonds_accepted": 0, "angle_from_the_leaving_atom": 101}, {"atoms": "Si2–O3", "group": "OH", "length_ang": 1.665, "bond_order": 0.73, "charge": -0.94, "hydrogen_bonds_accepted": 0, "angle_from_the_leaving_atom": 114}, {"atoms": "Si2–Si4", "group": "SiH₃", "length_ang": 2.341, "bond_order": 0.92, "charge": 0.33, "angle_from_the_leaving_atom": 116}], "other_changing_bonds": [{"atoms": "Si5–O6", "length_ang": 3.366, "bond_order": 0}]}, {"point": "intermediate 1", "what": "an adduct", "molecules": "Si₃H₉O₄⁻ + H₂O", "free_energy_at_25_C_kJ_per_mol": {"ωB97M-V": -10.8, "PBE0-D3(BJ)": -4.8, "r²SCAN-D4": -16.5, "LC-ωPBE-D3(BJ)": 1.3, "CCSD(T)": -9.0, "ωB97M-V in C-PCM": -27.9}, "energy_without_thermal_terms_by_ωB97M-V_kJ_per_mol": -75.3, "centre": "Si2", "centre's_charge": 1.15, "centre's_neighbours": [{"atoms": "Si2–Si5", "group": "SiH₃, which leaves", "length_ang": 2.369, "bond_order": 0.88, "charge": 0.26}, {"atoms": "Si2–O1", "group": "OH", "length_ang": 1.713, "bond_order": 0.65, "charge": -0.87, "hydrogen_bonds_accepted": 1, "angle_from_the_leaving_atom": 117}, {"atoms": "Si2–O3", "group": "OH", "length_ang": 1.795, "bond_order": 0.52, "charge": -0.97, "hydrogen_bonds_accepted": 0, "angle_from_the_leaving_atom": 93}, {"atoms": "Si2–Si4", "group": "SiH₃", "length_ang": 2.377, "bond_order": 0.85, "charge": 0.27, "angle_from_the_leaving_atom": 123}, {"atoms": "Si2–O6", "group": "O(O)", "length_ang": 1.819, "bond_order": 0.52, "charge": -0.59, "hydrogen_bonds_accepted": 0, "angle_from_the_leaving_atom": 93}]}, {"point": "saddle 1", "what": "Between the two ends of its descents, Si5–O6 forms, Si2–Si5 breaks, O6–O7 breaks and H10 moves from O3 to O7.", "unstable_mode_per_cm": "402i", "that_mode_mostly_changes": ["O6–O7", "Si5–O6"], "free_energy_at_25_C_kJ_per_mol": {"ωB97M-V": 4.5, "PBE0-D3(BJ)": -2.3, "r²SCAN-D4": -32.5, "LC-ωPBE-D3(BJ)": 32.0, "CCSD(T)": -3.7, "ωB97M-V in C-PCM": -15.1}, "energy_without_thermal_terms_by_ωB97M-V_kJ_per_mol": -56.0, "centre": "Si2", "centre's_charge": 1.27, "centre's_neighbours": [{"atoms": "Si2–Si5", "group": "SiH₃, which leaves", "length_ang": 2.476, "bond_order": 0.66, "charge": 0.27}, {"atoms": "Si2–O1", "group": "OH", "length_ang": 1.703, "bond_order": 0.65, "charge": -0.89, "hydrogen_bonds_accepted": 1, "angle_from_the_leaving_atom": 109}, {"atoms": "Si2–O3", "group": "OH", "length_ang": 1.697, "bond_order": 0.68, "charge": -0.93, "hydrogen_bonds_accepted": 0, "angle_from_the_leaving_atom": 140}, {"atoms": "Si2–Si4", "group": "SiH₃", "length_ang": 2.413, "bond_order": 0.79, "charge": 0.21, "angle_from_the_leaving_atom": 91}, {"atoms": "Si2–O6", "group": "O(O)", "length_ang": 1.742, "bond_order": 0.59, "charge": -0.6, "hydrogen_bonds_accepted": 0, "angle_from_the_leaving_atom": 69}], "other_changing_bonds": [{"atoms": "Si5–O6", "length_ang": 2.468, "bond_order": 0.17}, {"atoms": "O6–O7", "length_ang": 1.618, "bond_order": 0.81}]}, {"point": "the products' complex", "molecules": "Si₃H₇O₃⁻ + 2 H₂O", "free_energy_at_25_C_kJ_per_mol": {"ωB97M-V": -557.9, "PBE0-D3(BJ)": -535.3, "r²SCAN-D4": -554.1, "LC-ωPBE-D3(BJ)": -541.9, "CCSD(T)": -567.3, "ωB97M-V in C-PCM": -572.6}, "energy_without_thermal_terms_by_ωB97M-V_kJ_per_mol": -621.5, "centre": "Si2", "centre's_charge": 1.53, "centre's_neighbours": [{"atoms": "Si2–Si5", "group": "SiH₃(O), which leaves", "length_ang": 3.118, "bond_order": 0, "charge": 1.03}, {"atoms": "Si2–O1", "group": "O(Si)", "length_ang": 1.668, "bond_order": 0.65, "charge": -1.03, "hydrogen_bonds_accepted": 0}, {"atoms": "Si2–O3", "group": "O", "length_ang": 1.583, "bond_order": 1.02, "charge": -1.14, "hydrogen_bonds_accepted": 1}, {"atoms": "Si2–Si4", "group": "SiH₃", "length_ang": 2.354, "bond_order": 0.84, "charge": 0.21}, {"atoms": "Si2–O7", "group": "OH", "length_ang": 1.669, "bond_order": 0.69, "charge": -0.96, "hydrogen_bonds_accepted": 0}]}], "barrier": {"at_25_C_kJ_per_mol": {"ωB97M-V": 22.6, "LC-ωPBE-D3(BJ)": 38.7, "CCSD(T)": 29.4, "ωB97M-V in C-PCM": 20.1}, "range_over_the_methods_kJ_per_mol": 18.6, "that_range_as_percent_of_ωB97M-V's_barrier": 82, "by_ωB97M-V_it_runs": "from the reactants' complex to held point 1", "its_parts_by_ωB97M-V_kJ_per_mol": {"energy_in_a_vacuum": -0.8, "the_continuum": 21.3, "zero_point_energy": -2.1, "thermal_enthalpy": -2.2, "minus_T_times_entropy": 6.4}, "the_same_rise_by_the_structures'_B3LYP-D4_kJ_per_mol": 33.1}, "rates": [{"celsius": 25, "barrier_by_ωB97M-V_kJ_per_mol": 22.6, "log10_of_the_rate_per_second_with_1_mol_per_L_of_etchant": {"ωB97M-V": 8.8, "PBE0-D3(BJ)": 7.5, "r²SCAN-D4": 8.0, "LC-ωPBE-D3(BJ)": 6.0, "CCSD(T)": 7.6, "ωB97M-V in C-PCM": 9.3}, "log10_of_the_dilute_rate_constant_from_the_separate_reactants_by_ωB97M-V_L_per_mol_s": "so high that the reactants' meeting would limit it"}, {"celsius": 80, "barrier_by_ωB97M-V_kJ_per_mol": 23.4, "log10_of_the_rate_per_second_with_1_mol_per_L_of_etchant": {"ωB97M-V": 9.4, "PBE0-D3(BJ)": 8.2, "r²SCAN-D4": 8.7, "LC-ωPBE-D3(BJ)": 6.7, "CCSD(T)": 8.4, "ωB97M-V in C-PCM": 9.8}}], "another_path": {"mechanism": "oxidation in several steps", "points": ["the reactants' complex", {"point": "saddle 2", "what": "Between the two ends of its descents, Si5–O6 forms.", "unstable_mode_per_cm": "62i", "that_mode_mostly_changes": ["Si5–O6"], "free_energy_at_25_C_kJ_per_mol": {"ωB97M-V": 20.2, "PBE0-D3(BJ)": 19.1, "r²SCAN-D4": 11.8, "LC-ωPBE-D3(BJ)": 26.3, "CCSD(T)": 24.7, "ωB97M-V in C-PCM": 4.7}, "energy_without_thermal_terms_by_ωB97M-V_kJ_per_mol": -44.9, "centre": "Si2", "centre's_charge": 1.05, "centre's_neighbours": [{"atoms": "Si2–Si5", "group": "SiH₃(O), which leaves", "length_ang": 2.346, "bond_order": 0.93, "charge": 0.38}, {"atoms": "Si2–O1", "group": "OH", "length_ang": 1.682, "bond_order": 0.71, "charge": -0.88, "hydrogen_bonds_accepted": 1, "angle_from_the_leaving_atom": 105}, {"atoms": "Si2–O3", "group": "OH", "length_ang": 1.655, "bond_order": 0.79, "charge": -0.93, "hydrogen_bonds_accepted": 0, "angle_from_the_leaving_atom": 114}, {"atoms": "Si2–Si4", "group": "SiH₃", "length_ang": 2.358, "bond_order": 0.92, "charge": 0.32, "angle_from_the_leaving_atom": 114}], "other_changing_bonds": [{"atoms": "Si5–O6", "length_ang": 2.415, "bond_order": 0.14}]}, {"point": "intermediate 2", "what": "an intermediate with the bond whole", "molecules": "Si₃H₉O₄⁻ + H₂O", "free_energy_at_25_C_kJ_per_mol": {"ωB97M-V": 12.0, "PBE0-D3(BJ)": 12.1, "r²SCAN-D4": 5.0, "LC-ωPBE-D3(BJ)": 19.9, "CCSD(T)": 16.4, "ωB97M-V in C-PCM": -6.8}, "energy_without_thermal_terms_by_ωB97M-V_kJ_per_mol": -54.1, "centre": "Si2", "centre's_charge": 1.02, "centre's_neighbours": [{"atoms": "Si2–Si5", "group": "SiH₃(O), which leaves", "length_ang": 2.353, "bond_order": 0.92, "charge": 0.44}, {"atoms": "Si2–O1", "group": "OH", "length_ang": 1.688, "bond_order": 0.7, "charge": -0.89, "hydrogen_bonds_accepted": 1, "angle_from_the_leaving_atom": 105}, {"atoms": "Si2–O3", "group": "OH", "length_ang": 1.664, "bond_order": 0.77, "charge": -0.93, "hydrogen_bonds_accepted": 0, "angle_from_the_leaving_atom": 113}, {"atoms": "Si2–Si4", "group": "SiH₃", "length_ang": 2.358, "bond_order": 0.92, "charge": 0.32, "angle_from_the_leaving_atom": 116}]}, {"point": "saddle 3", "what": "Between the two ends of its descents, Si2–O6 forms and Si5–O6 breaks.", "unstable_mode_per_cm": "51i", "that_mode_mostly_changes": ["Si5–O6"], "free_energy_at_25_C_kJ_per_mol": {"ωB97M-V": 13.0, "PBE0-D3(BJ)": 14.6, "r²SCAN-D4": 9.0, "LC-ωPBE-D3(BJ)": 20.6, "CCSD(T)": 16.8, "ωB97M-V in C-PCM": -1.6}, "energy_without_thermal_terms_by_ωB97M-V_kJ_per_mol": -46.7, "centre": "Si2", "centre's_charge": 1.07, "centre's_neighbours": [{"atoms": "Si2–Si5", "group": "SiH₃(O), which leaves", "length_ang": 2.341, "bond_order": 0.92, "charge": 0.38}, {"atoms": "Si2–O1", "group": "OH", "length_ang": 1.676, "bond_order": 0.73, "charge": -0.91, "hydrogen_bonds_accepted": 0, "angle_from_the_leaving_atom": 115}, {"atoms": "Si2–O3", "group": "OH", "length_ang": 1.668, "bond_order": 0.73, "charge": -0.94, "hydrogen_bonds_accepted": 0, "angle_from_the_leaving_atom": 110}, {"atoms": "Si2–Si4", "group": "SiH₃", "length_ang": 2.359, "bond_order": 0.92, "charge": 0.31, "angle_from_the_leaving_atom": 113}, {"atoms": "Si2–O6", "group": "O(O)(Si)", "length_ang": 2.93, "bond_order": 0.06, "charge": -0.59, "hydrogen_bonds_accepted": 1, "angle_from_the_leaving_atom": 49}], "other_changing_bonds": [{"atoms": "Si5–O6", "length_ang": 2.248, "bond_order": 0.18}]}, "intermediate 1", "saddle 1", "the products' complex"], "barrier_at_25_C_kJ_per_mol": {"ωB97M-V": 30.7, "PBE0-D3(BJ)": 34.2, "r²SCAN-D4": 31.1, "LC-ωPBE-D3(BJ)": 38.7, "CCSD(T)": 38.2, "ωB97M-V in C-PCM": 26.3}}, "ways_into_side_wells": [{"from": "the reactants' complex", "to": "an adduct", "point": "saddle 4", "what": "Between the two ends of its descents, Si2–O8 forms and H19 moves from O8 to O6.", "unstable_mode_per_cm": "249i", "that_mode_mostly_changes": ["O8–H19", "O6–H19"], "free_energy_at_25_C_kJ_per_mol": {"ωB97M-V": 23.4, "PBE0-D3(BJ)": 25.4, "r²SCAN-D4": 17.5, "LC-ωPBE-D3(BJ)": 29.1, "CCSD(T)": 31.3, "ωB97M-V in C-PCM": 9.4}, "energy_without_thermal_terms_by_ωB97M-V_kJ_per_mol": -32.6, "centre": "Si2", "centre's_charge": 1.09, "centre's_neighbours": [{"atoms": "Si2–Si5", "group": "SiH₃, which leaves", "length_ang": 2.346, "bond_order": 0.91, "charge": 0.3}, {"atoms": "Si2–O1", "group": "OH", "length_ang": 1.71, "bond_order": 0.66, "charge": -0.94, "hydrogen_bonds_accepted": 0, "angle_from_the_leaving_atom": 106}, {"atoms": "Si2–O3", "group": "OH", "length_ang": 1.672, "bond_order": 0.73, "charge": -0.93, "hydrogen_bonds_accepted": 0, "angle_from_the_leaving_atom": 112}, {"atoms": "Si2–Si4", "group": "SiH₃", "length_ang": 2.338, "bond_order": 0.93, "charge": 0.34, "angle_from_the_leaving_atom": 119}, {"atoms": "Si2–O8", "group": "OH", "length_ang": 2.395, "bond_order": 0.18, "charge": -0.91, "hydrogen_bonds_accepted": 1, "angle_from_the_leaving_atom": 78}], "other_changing_bonds": [{"atoms": "O6–H19", "length_ang": 1.14, "bond_order": 0.49}, {"atoms": "O8–H19", "length_ang": 1.292, "bond_order": 0.37}]}, {"from": "an adduct", "to": "an intermediate with the bond broken and a new group on the centre", "point": "saddle 5", "what": "Between the two ends of its descents, Si2–Si5 breaks.", "unstable_mode_per_cm": "114i", "that_mode_mostly_changes": ["Si2–Si5"], "free_energy_at_25_C_kJ_per_mol": {"ωB97M-V": 7.2, "PBE0-D3(BJ)": 12.2, "r²SCAN-D4": 9.1, "LC-ωPBE-D3(BJ)": 26.5, "CCSD(T)": 14.4, "ωB97M-V in C-PCM": -12.7}, "energy_without_thermal_terms_by_ωB97M-V_kJ_per_mol": -52.4, "centre": "Si2", "centre's_charge": 1.43, "centre's_neighbours": [{"atoms": "Si2–Si5", "group": "SiH₃, which leaves", "length_ang": 3.019, "bond_order": 0.33, "charge": -0.17}, {"atoms": "Si2–O1", "group": "OH", "length_ang": 1.673, "bond_order": 0.71, "charge": -0.92, "hydrogen_bonds_accepted": 0, "angle_from_the_leaving_atom": 86}, {"atoms": "Si2–O3", "group": "OH", "length_ang": 1.722, "bond_order": 0.6, "charge": -0.89, "hydrogen_bonds_accepted": 1, "angle_from_the_leaving_atom": 176}, {"atoms": "Si2–Si4", "group": "SiH₃", "length_ang": 2.324, "bond_order": 0.91, "charge": 0.28, "angle_from_the_leaving_atom": 78}, {"atoms": "Si2–O8", "group": "OH", "length_ang": 1.66, "bond_order": 0.73, "charge": -0.92, "hydrogen_bonds_accepted": 0, "angle_from_the_leaving_atom": 79}]}], "net_reaction": {"about": "That bond's reaction with the neutral reagent, between separate molecules in the continuum with no explicit water, each at 1 mol/L but for water, which is pure. The path's own products may differ from these, as by taking up water. Against eight measured equilibria, ωB97M-V's net reactions are 28 kJ/mol (109%) too favourable for the four in which HF replaces a borate's OH, and 6 (47%) off on average for the rest.", "smiles": "OO + O[Si](O)([SiH3])[SiH3] >> O + O[Si](O)([SiH3])O[SiH3]", "free_energy_at_25_C_kJ_per_mol": {"ωB97M-V": -546.1, "PBE0-D3(BJ)": -519.1, "r²SCAN-D4": -534.9, "LC-ωPBE-D3(BJ)": -534.3, "CCSD(T)": -556.0, "ωB97M-V in C-PCM": -548.6}, "energy_without_thermal_terms_by_ωB97M-V_kJ_per_mol": -561.4}, "other_saddles_or_held_points": {"about": "These are the structures' own B3LYP-D4 energies, with no thermal terms, above the reactants' complex. None is on the paths above.", "list": [{"between": ["the products' complex", "a side reaction's product"], "is_a_saddle": true, "energy_kJ_per_mol": -24.8, "changing_bonds_ang": ["Si–H 1.63", "O–O 1.68", "O–H 1.75"]}, {"between": ["the products' complex", "an intermediate with the bond broken and a new group on the centre"], "is_a_saddle": true, "energy_kJ_per_mol": 52.2, "changing_bonds_ang": ["Si–O 2.75", "O–O 1.59"]}]}, "starts_in_the_search": 9585, "doubts": ["Some of these results are doubtful; see the notes after them."], "series": ["Si–SiH₃, with OH or SiH₃ on the centre, in which what changes is the number of SiH₃ groups on the centre", "Si(SiH₃)–SiH₃, with H or OH on the centre, in which what changes is the number of OH groups on the centre", "Si(SiH₃)–SiH₃, with OH or F on the centre, in which what changes is the number of F groups on the centre", "M(OH)₂ with two M′H₃ groups, one of which leaves, in which what changes is the elements M and M′", "Si(SiH₃)(OH)₂–SiH₃ with each etchant"], "structures_ang": {"the separate cluster": ["O -1.272 -1.494 0.429", "Si -0.250 -0.180 0.429", "O -0.117 0.490 1.946", "Si -1.259 1.321 -1.077", "Si 1.951 -0.820 -0.104", "H -1.014 -2.288 0.924", "H -0.899 0.903 2.347", "H -2.605 1.724 -0.587", "H -0.422 2.542 -1.217", "H -1.409 0.693 -2.417", "H 2.867 0.349 -0.034", "H 1.998 -1.378 -1.482", "H 2.433 -1.861 0.844"], "the reactants' complex": ["O 1.590 -0.764 0.053", "Si 0.084 -0.700 -0.466", "O -1.068 -0.604 0.783", "Si -0.430 1.258 -1.692", "Si -0.470 -2.614 -1.746", "O 1.831 2.072 1.506", "O 2.431 0.806 1.866", "O -0.718 1.642 2.350", "H 0.904 1.978 1.855", "H -1.172 -1.390 1.343", "H 0.567 1.484 -2.778", "H -0.438 2.484 -0.843", "H -1.768 1.170 -2.347", "H -0.328 -3.869 -0.950", "H 0.423 -2.749 -2.933", "H -1.871 -2.577 -2.258", "H 2.096 0.173 1.117", "H -0.751 1.388 3.285", "H -0.913 0.812 1.852"], "held point 1": ["O -2.316 1.635 0.910", "Si -0.929 0.751 0.539", "O 0.279 1.556 1.355", "Si -1.141 -1.454 1.297", "Si -0.831 1.026 -1.801", "O 1.231 -0.839 0.095", "O 2.185 -0.286 1.060", "O 2.559 -0.775 -2.138", "H -2.625 1.604 1.829", "H 1.118 1.029 1.380", "H -0.141 -1.798 2.344", "H -2.477 -1.680 1.947", "H -1.081 -2.447 0.192", "H -1.942 1.885 -2.303", "H -0.932 -0.282 -2.505", "H 0.448 1.664 -2.221", "H 2.144 -0.918 1.799", "H 2.419 0.107 -2.510", "H 2.032 -0.778 -1.268"], "intermediate 1": ["O 1.479 0.283 0.440", "Si -0.219 0.057 0.444", "O -0.298 1.018 1.959", "Si -1.150 -1.827 1.556", "Si -1.518 1.622 -0.771", "O -0.086 -1.072 -0.976", "O 0.337 -0.412 -2.221", "O 3.035 -0.575 -1.556", "H 1.779 0.891 1.132", "H -1.200 1.203 2.260", "H -1.455 -3.058 0.768", "H -2.432 -1.442 2.222", "H -0.244 -2.260 2.664", "H -2.562 2.247 0.101", "H -2.254 1.090 -1.955", "H -0.700 2.772 -1.269", "H 2.598 -0.220 -0.738", "H 3.570 0.157 -1.897", "H 1.321 -0.475 -2.163"], "saddle 1": ["O 0.955 -0.812 0.720", "Si -0.376 0.094 0.164", "O -1.801 -0.801 0.384", "Si -0.877 1.490 2.068", "Si 0.444 2.063 -1.092", "O -0.225 -0.271 -1.532", "O -0.736 -1.731 -2.008", "O 1.640 -2.838 -0.979", "H 0.985 -0.995 1.670", "H -1.915 -1.431 -0.353", "H -1.553 0.827 3.229", "H -1.778 2.618 1.676", "H 0.344 2.143 2.633", "H -0.663 2.739 -1.834", "H 0.917 3.089 -0.104", "H 1.574 1.922 -2.058", "H 1.484 -2.160 -0.276", "H 0.066 -2.255 -1.772", "H 1.516 -3.691 -0.537"], "the products' complex": ["O -0.615 1.895 -0.851", "Si 0.044 0.618 -0.004", "O 1.524 0.906 0.480", "Si -1.409 0.198 1.800", "Si -1.770 2.217 -1.972", "O 1.340 -2.844 -0.255", "O -0.116 -0.650 -1.077", "O 3.044 -1.134 0.988", "H 0.882 -3.354 0.430", "H 2.480 -0.308 0.787", "H -2.828 0.003 1.376", "H -1.018 -1.037 2.541", "H -1.417 1.306 2.800", "H -1.320 1.809 -3.327", "H -3.031 1.500 -1.652", "H -2.026 3.678 -1.969", "H 0.349 -1.483 -0.818", "H 3.867 -1.013 0.491", "H 2.020 -2.307 0.232"], "saddle 2": ["O -1.365 1.101 0.354", "Si -0.669 -0.375 -0.053", "O -0.111 -1.147 1.300", "Si -2.336 -1.806 -0.909", "Si 1.020 0.170 -1.587", "O 1.705 1.587 0.244", "O 0.866 2.747 0.560", "O 1.881 0.251 2.391", "H -2.108 1.103 0.978", "H 0.659 -0.714 1.771", "H -3.441 -2.021 0.068", "H -1.770 -3.139 -1.257", "H -2.932 -1.231 -2.146", "H 0.903 1.497 -2.245", "H 0.716 -0.763 -2.748", "H 2.396 -0.260 -1.226", "H -0.032 2.349 0.574", "H 2.745 -0.187 2.400", "H 1.873 0.838 1.531"], "intermediate 2": ["O -0.182 -1.803 0.109", "Si -0.462 -0.280 -0.562", "O -1.743 0.431 0.226", "Si -1.199 -0.526 -2.789", "Si 1.563 0.880 -0.258", "O 1.733 -1.099 1.991", "O 1.468 0.313 1.721", "O -0.872 0.884 2.762", "H -0.920 -2.430 0.170", "H -1.557 0.676 1.171", "H -1.538 0.793 -3.393", "H -0.132 -1.143 -3.625", "H -2.408 -1.393 -2.888", "H 1.501 2.210 0.428", "H 2.830 0.092 -0.316", "H 1.659 1.452 -1.696", "H 1.047 -1.553 1.452", "H -0.856 1.807 3.054", "H 0.068 0.689 2.444"], "saddle 3": ["O 1.267 1.321 2.392", "Si 0.458 0.717 1.054", "O -0.932 1.625 0.893", "Si 1.966 1.224 -0.687", "Si -0.083 -1.557 1.185", "O -1.245 -0.956 -0.644", "O -2.464 -0.207 -0.345", "O -0.861 -0.601 -3.231", "H 0.913 1.098 3.267", "H -1.658 1.110 0.458", "H 2.495 2.613 -0.566", "H 3.134 0.299 -0.669", "H 1.325 1.107 -2.026", "H 0.494 -2.430 0.124", "H 0.742 -2.038 2.380", "H -1.449 -1.906 1.674", "H -2.930 -0.783 0.287", "H -0.178 0.082 -3.306", "H -0.993 -0.717 -2.242"], "saddle 4": ["O 2.424 1.084 -0.683", "Si 0.926 0.306 -0.416", "O 1.451 -1.077 0.364", "Si 0.242 0.071 -2.639", "Si -0.278 1.727 1.010", "O -1.667 -2.117 1.676", "O -0.335 -2.127 2.255", "O -1.202 -0.787 -0.304", "H 2.946 1.285 0.109", "H 0.798 -1.509 0.958", "H 0.106 -1.362 -3.020", "H 1.195 0.673 -3.623", "H -1.070 0.733 -2.883", "H -1.500 2.262 0.347", "H 0.503 2.917 1.468", "H -0.716 1.013 2.243", "H -0.367 -1.395 2.898", "H -1.957 -0.216 -0.505", "H -1.498 -1.481 0.745"], "saddle 5": ["O 0.289 0.544 2.025", "Si 0.251 0.002 0.442", "O 0.831 -1.588 0.759", "Si 1.825 0.902 -1.012", "Si -0.958 2.692 -0.205", "O -1.615 -3.260 -0.241", "O -0.292 -3.817 -0.107", "O -1.228 -0.445 -0.164", "H 0.030 1.476 2.097", "H 1.728 -1.659 1.118", "H 1.183 1.318 -2.287", "H 2.955 -0.012 -1.395", "H 2.452 2.100 -0.392", "H -1.563 2.640 -1.598", "H -0.413 4.114 -0.245", "H -2.233 2.969 0.583", "H 0.221 -3.024 0.232", "H -1.403 -1.411 -0.190", "H -2.058 -3.543 0.580"]}, "notes_on_the_results": {"doubts": ["The highest point of the climb is held point 1, and no saddle, so the barrier is only a rough one."]}, "run_times": ["search by a learned potential (OrbMol-v2) plus a model of solvation, 5 runs (6 to 19 atoms): 25 to 882 s each on 16 vCPUs (AMD EPYC, Intel Xeon).", "convergence of saddles, with the descents to their ends, by B3LYP-D4 in C-PCM water, in PySCF, 8 runs (19 atoms): 121 to 952 s each on 8 vCPUs (AMD EPYC, Intel Xeon).", "relaxation of the lowest candidates by B3LYP-D4 in C-PCM water, in PySCF, 4 runs (19 atoms): 209 to 250 s each on 8 vCPUs (AMD EPYC, Intel Xeon).", "vibrations by B3LYP-D4 in C-PCM water, in PySCF, 11 runs (14 to 19 atoms): 86 to 396 s each on 16 vCPUs (AMD EPYC, Intel Xeon).", "def2-TZVPD single points in PySCF, in four functionals in SMD water, and in ωB97M-V also in C-PCM and a vacuum, 17 runs (3 to 19 atoms): 18 to 462 s each on 4 vCPUs (AMD EPYC, Intel Xeon).", "relaxed scan of a bond by B3LYP-D4 in C-PCM water, in PySCF (19 atoms): 146 s on 8 vCPUs (AMD EPYC).", "relaxation of the lowest candidates by B3LYP-D4 in C-PCM water, in PySCF, 5 runs (3 to 14 atoms): 17 to 145 s each on 4 vCPUs (AMD EPYC).", "vibrations by B3LYP-D4 in C-PCM water, in PySCF, 4 runs (3 to 13 atoms): 7 to 368 s each on 4 vCPUs (AMD EPYC).", "search by a learned potential (OrbMol-v2) plus a model of solvation, 3 runs (3 to 6 atoms): 10 to 418 s each on 4 vCPUs (AMD EPYC)."]}